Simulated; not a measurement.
{"series": "A free film of a compound in the phase tetragonal (P4₂/nmc) with (112) faces, 8 layers of cations thick, at its crystal's own lattice, with 3 × (O replaced by 2 F) on each face of the cell", "what_changes": "the compound", "about": "These values are gathered from the members' own records, and the series may have further members that aren't given here. A pair of members is compared in the methods that have both. The methods disagree on it if two put it in opposite orders, each by more than any stated margin, and it's otherwise too close to tell if one is within that margin. Signs are counted likewise. A percentage is null where the mean size is within the margin. Agreement between methods doesn't show that they're right.", "quantities": [{"quantity": "the mean surface energy of its two faces, against free HF and H2O at 0 K, in J/m²", "methods_and_checks": ["Single points, in VASP unless another code is named, on r²SCAN+rVV10 structures that the learned potential PET-MAD searched, at 0 K with static nuclei. One-shot HSE06 is HSE06's energy and levels on r²SCAN+rVV10's orbitals, without self-consistency. It hasn't been checked against measurements. A search with twice the effort, from another seed, found a lower form, by over 0.02 J/m², in 3 of 34 films with an ending or moved ions that keep their phase. The largest gain was 0.09 J/m², or 8% of their mean surface energy. The records give the forms so found, but a film with no such start may have missed as much."], "members": [{"member": "HfO2", "note": "A film that we count as having left this phase is 0.03 J/m² lower in r²SCAN+rVV10. It was cut through a plane of cations, which left at least one face grooved or stepped, with its outer plane only partly filled. Its layers here are equal groups of cations in order of their heights as cut, and one may span two planes. It lies on another cut of the crystal than the one that breaks the fewest bonds, on which it ended higher or left its phase. Like films may lie on either cut, and a difference between them can be mainly due to that. The bare film that its change counts from lies on another cut of the crystal, so that change includes rearranging the film from one cut to the other. The bare film that its change counts from is only metastable, 0.30 J/m² over one that has left the phase, in r²SCAN+rVV10.", "r²SCAN+rVV10": -1.154, "r²SCAN": -1.358, "PBEsol": -1.111, "LDA": -1.177, "one-shot HSE06": -1.228}, {"member": "ZrO2", "note": "It was cut through a plane of cations, which left at least one face grooved or stepped, with its outer plane only partly filled. Its layers here are equal groups of cations in order of their heights as cut, and one may span two planes. It lies on another cut of the crystal than the one that breaks the fewest bonds, on which it ended higher or left its phase. Like films may lie on either cut, and a difference between them can be mainly due to that. The bare film that its change counts from lies on another cut of the crystal, so that change includes rearranging the film from one cut to the other. The bare film that its change counts from is only metastable, 0.11 J/m² over one that has left the phase, in r²SCAN+rVV10.", "r²SCAN+rVV10": -1.131, "r²SCAN": -1.291, "PBEsol": -1.087, "LDA": -1.201, "one-shot HSE06": -1.169}, {"member": "Hf0.5Zr0.5O2", "note": "It narrowly fails our marks, and is counted as having left its phase, though it may only be a distorted form of that."}], "agreement": {"margin": 0.02, "all methods": {"on_each_member's_sign": {"agree": 2, "disagree": 0}, "on_each_pair's_order": {"agree": 0, "disagree": 1}}, "r²SCAN against r²SCAN+rVV10": {"on_each_member's_sign": {"agree": 2, "disagree": 0}, "on_each_pair's_order": {"agree": 1, "disagree": 0}, "mean_difference": -0.182, "mean_absolute_difference_as_percent_of_the_mean_size": 15.9, "mean_absolute_difference_in_changes_between_members_as_percent_of_their_mean_size": 191.3}, "PBEsol against r²SCAN+rVV10": {"on_each_member's_sign": {"agree": 2, "disagree": 0}, "on_each_pair's_order": {"agree": 1, "disagree": 0}, "mean_difference": 0.0435, "mean_absolute_difference_as_percent_of_the_mean_size": 3.8, "mean_absolute_difference_in_changes_between_members_as_percent_of_their_mean_size": 4.3}, "LDA against r²SCAN+rVV10": {"on_each_member's_sign": {"agree": 2, "disagree": 0}, "on_each_pair's_order": {"agree": 0, "disagree": 1}, "mean_difference": -0.0465, "mean_absolute_difference_as_percent_of_the_mean_size": 4.1, "mean_absolute_difference_in_changes_between_members_as_percent_of_their_mean_size": 204.3}, "one-shot HSE06 against r²SCAN+rVV10": {"on_each_member's_sign": {"agree": 2, "disagree": 0}, "on_each_pair's_order": {"agree": 1, "disagree": 0}, "mean_difference": -0.056, "mean_absolute_difference_as_percent_of_the_mean_size": 4.9, "mean_absolute_difference_in_changes_between_members_as_percent_of_their_mean_size": 156.5}}}, {"quantity": "the film's energy over the compound's usual crystal, against free HF and H2O at 0 K, in meV per cation", "methods_and_checks": ["Single points, in VASP unless another code is named, on r²SCAN+rVV10 structures that the learned potential PET-MAD searched, at 0 K with static nuclei. One-shot HSE06 is HSE06's energy and levels on r²SCAN+rVV10's orbitals, without self-consistency. It hasn't been checked against measurements. A search with twice the effort, from another seed, found a lower form, by over 0.02 J/m², in 3 of 34 films with an ending or moved ions that keep their phase. The largest gain was 0.09 J/m², or 8% of their mean surface energy. The records give the forms so found, but a film with no such start may have missed as much."], "members": [{"member": "HfO2", "note": "A film that we count as having left this phase is 0.03 J/m² lower in r²SCAN+rVV10. It was cut through a plane of cations, which left at least one face grooved or stepped, with its outer plane only partly filled. Its layers here are equal groups of cations in order of their heights as cut, and one may span two planes. It lies on another cut of the crystal than the one that breaks the fewest bonds, on which it ended higher or left its phase. Like films may lie on either cut, and a difference between them can be mainly due to that. The bare film that its change counts from lies on another cut of the crystal, so that change includes rearranging the film from one cut to the other. The bare film that its change counts from is only metastable, 0.30 J/m² over one that has left the phase, in r²SCAN+rVV10.", "r²SCAN+rVV10": -199.7, "r²SCAN": -237.7, "PBEsol": -180.5, "LDA": -219.5, "one-shot HSE06": -192.9}, {"member": "ZrO2", "note": "It was cut through a plane of cations, which left at least one face grooved or stepped, with its outer plane only partly filled. Its layers here are equal groups of cations in order of their heights as cut, and one may span two planes. It lies on another cut of the crystal than the one that breaks the fewest bonds, on which it ended higher or left its phase. Like films may lie on either cut, and a difference between them can be mainly due to that. The bare film that its change counts from lies on another cut of the crystal, so that change includes rearranging the film from one cut to the other. The bare film that its change counts from is only metastable, 0.11 J/m² over one that has left the phase, in r²SCAN+rVV10.", "r²SCAN+rVV10": -265.6, "r²SCAN": -292.8, "PBEsol": -235.0, "LDA": -291.8, "one-shot HSE06": -240.8}, {"member": "Hf0.5Zr0.5O2", "note": "It narrowly fails our marks, and is counted as having left its phase, though it may only be a distorted form of that.", "r²SCAN+rVV10": -239.2, "r²SCAN": -268.6, "PBEsol": -204.1, "LDA": -254.1, "one-shot HSE06": -211.7}], "agreement": {"margin": 3.0, "all methods": {"on_each_member's_sign": {"agree": 3, "disagree": 0}, "on_each_pair's_order": {"agree": 3, "disagree": 0}}, "r²SCAN against r²SCAN+rVV10": {"on_each_member's_sign": {"agree": 3, "disagree": 0}, "on_each_pair's_order": {"agree": 3, "disagree": 0}, "mean_difference": -31.5, "mean_absolute_difference_as_percent_of_the_mean_size": 13.4, "mean_absolute_difference_in_changes_between_members_as_percent_of_their_mean_size": 16.4}, "PBEsol against r²SCAN+rVV10": {"on_each_member's_sign": {"agree": 3, "disagree": 0}, "on_each_pair's_order": {"agree": 3, "disagree": 0}, "mean_difference": 28.3, "mean_absolute_difference_as_percent_of_the_mean_size": 12.1, "mean_absolute_difference_in_changes_between_members_as_percent_of_their_mean_size": 24.1}, "LDA against r²SCAN+rVV10": {"on_each_member's_sign": {"agree": 3, "disagree": 0}, "on_each_pair's_order": {"agree": 3, "disagree": 0}, "mean_difference": -20.3, "mean_absolute_difference_as_percent_of_the_mean_size": 8.6, "mean_absolute_difference_in_changes_between_members_as_percent_of_their_mean_size": 17.1}, "one-shot HSE06 against r²SCAN+rVV10": {"on_each_member's_sign": {"agree": 3, "disagree": 0}, "on_each_pair's_order": {"agree": 3, "disagree": 0}, "mean_difference": 19.7, "mean_absolute_difference_as_percent_of_the_mean_size": 8.4, "mean_absolute_difference_in_changes_between_members_as_percent_of_their_mean_size": 31.4}}}, {"quantity": "the film's gap, in eV", "methods_and_checks": ["Single points, in VASP unless another code is named, on r²SCAN+rVV10 structures that the learned potential PET-MAD searched, at 0 K with static nuclei. One-shot HSE06 is HSE06's energy and levels on r²SCAN+rVV10's orbitals, without self-consistency. The crystals' ionisation energies in HSE06, one-shot or self-consistent, against 9 from photoemission on oxides and GaN: 7% off on average (our mark is 10%), and 3 are too large in size; the changes between them are 71% off (mark 50%), and 24 of 27 go the right way. This missed our marks. A search with twice the effort, from another seed, found a lower form, by over 0.02 J/m², in 3 of 34 films with an ending or moved ions that keep their phase. The largest gain was 0.09 J/m², or 8% of their mean surface energy. The records give the forms so found, but a film with no such start may have missed as much. One-shot gaps are wider than self-consistent ones by 10% in TiO2, 32% in CeO2, and within 5% of them in our other compounds that had both."], "members": [{"member": "HfO2", "note": "A film that we count as having left this phase is 0.03 J/m² lower in r²SCAN+rVV10. It was cut through a plane of cations, which left at least one face grooved or stepped, with its outer plane only partly filled. Its layers here are equal groups of cations in order of their heights as cut, and one may span two planes. It lies on another cut of the crystal than the one that breaks the fewest bonds, on which it ended higher or left its phase. Like films may lie on either cut, and a difference between them can be mainly due to that. The bare film that its change counts from lies on another cut of the crystal, so that change includes rearranging the film from one cut to the other. The bare film that its change counts from is only metastable, 0.30 J/m² over one that has left the phase, in r²SCAN+rVV10.", "r²SCAN+rVV10": 5.13, "one-shot HSE06": 6.38}, {"member": "ZrO2", "note": "It was cut through a plane of cations, which left at least one face grooved or stepped, with its outer plane only partly filled. Its layers here are equal groups of cations in order of their heights as cut, and one may span two planes. It lies on another cut of the crystal than the one that breaks the fewest bonds, on which it ended higher or left its phase. Like films may lie on either cut, and a difference between them can be mainly due to that. The bare film that its change counts from lies on another cut of the crystal, so that change includes rearranging the film from one cut to the other. The bare film that its change counts from is only metastable, 0.11 J/m² over one that has left the phase, in r²SCAN+rVV10.", "r²SCAN+rVV10": 4.78, "one-shot HSE06": 6.01}, {"member": "Hf0.5Zr0.5O2", "note": "It narrowly fails our marks, and is counted as having left its phase, though it may only be a distorted form of that.", "r²SCAN+rVV10": 4.84, "one-shot HSE06": 6.1}], "agreement": {"margin": 0.05, "one-shot HSE06 against r²SCAN+rVV10": {"on_each_member's_sign": {"agree": 3, "disagree": 0}, "on_each_pair's_order": {"agree": 3, "disagree": 0}, "mean_difference": 1.25, "mean_absolute_difference_as_percent_of_the_mean_size": 25.4, "mean_absolute_difference_in_changes_between_members_as_percent_of_their_mean_size": 8.6}}}, {"quantity": "the crystal's ionisation energy through the film's faces, as their mean, in eV", "methods_and_checks": ["Single points, in VASP unless another code is named, on r²SCAN+rVV10 structures that the learned potential PET-MAD searched, at 0 K with static nuclei. One-shot HSE06 is HSE06's energy and levels on r²SCAN+rVV10's orbitals, without self-consistency. The crystals' ionisation energies in HSE06, one-shot or self-consistent, against 9 from photoemission on oxides and GaN: 7% off on average (our mark is 10%), and 3 are too large in size; the changes between them are 71% off (mark 50%), and 24 of 27 go the right way. This missed our marks. A search with twice the effort, from another seed, found a lower form, by over 0.02 J/m², in 3 of 34 films with an ending or moved ions that keep their phase. The largest gain was 0.09 J/m², or 8% of their mean surface energy. The records give the forms so found, but a film with no such start may have missed as much. One-shot gaps are wider than self-consistent ones by 10% in TiO2, 32% in CeO2, and within 5% of them in our other compounds that had both."], "members": [{"member": "HfO2", "note": "A film that we count as having left this phase is 0.03 J/m² lower in r²SCAN+rVV10. It was cut through a plane of cations, which left at least one face grooved or stepped, with its outer plane only partly filled. Its layers here are equal groups of cations in order of their heights as cut, and one may span two planes. It lies on another cut of the crystal than the one that breaks the fewest bonds, on which it ended higher or left its phase. Like films may lie on either cut, and a difference between them can be mainly due to that. The bare film that its change counts from lies on another cut of the crystal, so that change includes rearranging the film from one cut to the other. The bare film that its change counts from is only metastable, 0.30 J/m² over one that has left the phase, in r²SCAN+rVV10.", "r²SCAN+rVV10": 9.26, "one-shot HSE06": 9.97}, {"member": "ZrO2", "note": "It was cut through a plane of cations, which left at least one face grooved or stepped, with its outer plane only partly filled. Its layers here are equal groups of cations in order of their heights as cut, and one may span two planes. It lies on another cut of the crystal than the one that breaks the fewest bonds, on which it ended higher or left its phase. Like films may lie on either cut, and a difference between them can be mainly due to that. The bare film that its change counts from lies on another cut of the crystal, so that change includes rearranging the film from one cut to the other. The bare film that its change counts from is only metastable, 0.11 J/m² over one that has left the phase, in r²SCAN+rVV10.", "r²SCAN+rVV10": 9.53, "one-shot HSE06": 10.25}, {"member": "Hf0.5Zr0.5O2", "note": "It narrowly fails our marks, and is counted as having left its phase, though it may only be a distorted form of that."}], "agreement": {"margin": 0.05, "one-shot HSE06 against r²SCAN+rVV10": {"on_each_member's_sign": {"agree": 2, "disagree": 0}, "on_each_pair's_order": {"agree": 1, "disagree": 0}, "mean_difference": 0.715, "mean_absolute_difference_as_percent_of_the_mean_size": 7.6, "mean_absolute_difference_in_changes_between_members_as_percent_of_their_mean_size": 3.7}}}, {"quantity": "the energy of the change from the bare film, against free HF and H2O at 0 K, in eV for each (O replaced by 2 F)", "methods_and_checks": ["Single points, in VASP unless another code is named, on r²SCAN+rVV10 structures that the learned potential PET-MAD searched, at 0 K with static nuclei. One-shot HSE06 is HSE06's energy and levels on r²SCAN+rVV10's orbitals, without self-consistency. It hasn't been checked against measurements. A search with twice the effort, from another seed, found a lower form, by over 0.02 J/m², in 3 of 34 films with an ending or moved ions that keep their phase. The largest gain was 0.09 J/m², or 8% of their mean surface energy. The records give the forms so found, but a film with no such start may have missed as much."], "members": [{"member": "HfO2", "note": "A film that we count as having left this phase is 0.03 J/m² lower in r²SCAN+rVV10. It was cut through a plane of cations, which left at least one face grooved or stepped, with its outer plane only partly filled. Its layers here are equal groups of cations in order of their heights as cut, and one may span two planes. It lies on another cut of the crystal than the one that breaks the fewest bonds, on which it ended higher or left its phase. Like films may lie on either cut, and a difference between them can be mainly due to that. The bare film that its change counts from lies on another cut of the crystal, so that change includes rearranging the film from one cut to the other. The bare film that its change counts from is only metastable, 0.30 J/m² over one that has left the phase, in r²SCAN+rVV10.", "r²SCAN+rVV10": -2.453, "r²SCAN": -2.415, "PBEsol": -2.13, "LDA": -2.338, "one-shot HSE06": -2.21}, {"member": "ZrO2", "note": "It was cut through a plane of cations, which left at least one face grooved or stepped, with its outer plane only partly filled. Its layers here are equal groups of cations in order of their heights as cut, and one may span two planes. It lies on another cut of the crystal than the one that breaks the fewest bonds, on which it ended higher or left its phase. Like films may lie on either cut, and a difference between them can be mainly due to that. The bare film that its change counts from lies on another cut of the crystal, so that change includes rearranging the film from one cut to the other. The bare film that its change counts from is only metastable, 0.11 J/m² over one that has left the phase, in r²SCAN+rVV10.", "r²SCAN+rVV10": -2.339, "r²SCAN": -2.268, "PBEsol": -2.041, "LDA": -2.337, "one-shot HSE06": -2.079}], "agreement": {"margin": 0.03, "all methods": {"on_each_member's_sign": {"agree": 2, "disagree": 0}, "on_each_pair's_order": {"agree": 0, "disagree": 0, "too_close_to_tell": 1}}, "r²SCAN against r²SCAN+rVV10": {"on_each_member's_sign": {"agree": 2, "disagree": 0}, "on_each_pair's_order": {"agree": 1, "disagree": 0}, "mean_difference": 0.0545, "mean_absolute_difference_as_percent_of_the_mean_size": 2.3, "mean_absolute_difference_in_changes_between_members_as_percent_of_their_mean_size": 28.9}, "PBEsol against r²SCAN+rVV10": {"on_each_member's_sign": {"agree": 2, "disagree": 0}, "on_each_pair's_order": {"agree": 1, "disagree": 0}, "mean_difference": 0.31, "mean_absolute_difference_as_percent_of_the_mean_size": 13.0, "mean_absolute_difference_in_changes_between_members_as_percent_of_their_mean_size": 21.9}, "LDA against r²SCAN+rVV10": {"on_each_member's_sign": {"agree": 2, "disagree": 0}, "on_each_pair's_order": {"agree": 0, "disagree": 0, "too_close_to_tell": 1}, "mean_difference": 0.0585, "mean_absolute_difference_as_percent_of_the_mean_size": 2.4, "mean_absolute_difference_in_changes_between_members_as_percent_of_their_mean_size": 99.1}, "one-shot HSE06 against r²SCAN+rVV10": {"on_each_member's_sign": {"agree": 2, "disagree": 0}, "on_each_pair's_order": {"agree": 1, "disagree": 0}, "mean_difference": 0.251, "mean_absolute_difference_as_percent_of_the_mean_size": 10.5, "mean_absolute_difference_in_changes_between_members_as_percent_of_their_mean_size": 14.9}}}, {"quantity": "the mean surface stress, in N/m", "methods_and_checks": ["Single points, in VASP unless another code is named, on r²SCAN+rVV10 structures that the learned potential PET-MAD searched, at 0 K with static nuclei. One-shot HSE06 is HSE06's energy and levels on r²SCAN+rVV10's orbitals, without self-consistency. It hasn't been checked against measurements. A search with twice the effort, from another seed, found a lower form, by over 0.02 J/m², in 3 of 34 films with an ending or moved ions that keep their phase. The largest gain was 0.09 J/m², or 8% of their mean surface energy. The records give the forms so found, but a film with no such start may have missed as much."], "members": [{"member": "HfO2", "note": "A film that we count as having left this phase is 0.03 J/m² lower in r²SCAN+rVV10. It was cut through a plane of cations, which left at least one face grooved or stepped, with its outer plane only partly filled. Its layers here are equal groups of cations in order of their heights as cut, and one may span two planes. It lies on another cut of the crystal than the one that breaks the fewest bonds, on which it ended higher or left its phase. Like films may lie on either cut, and a difference between them can be mainly due to that. The bare film that its change counts from lies on another cut of the crystal, so that change includes rearranging the film from one cut to the other. The bare film that its change counts from is only metastable, 0.30 J/m² over one that has left the phase, in r²SCAN+rVV10.", "r²SCAN+rVV10": 0.6}, {"member": "ZrO2", "note": "It was cut through a plane of cations, which left at least one face grooved or stepped, with its outer plane only partly filled. Its layers here are equal groups of cations in order of their heights as cut, and one may span two planes. It lies on another cut of the crystal than the one that breaks the fewest bonds, on which it ended higher or left its phase. Like films may lie on either cut, and a difference between them can be mainly due to that. The bare film that its change counts from lies on another cut of the crystal, so that change includes rearranging the film from one cut to the other. The bare film that its change counts from is only metastable, 0.11 J/m² over one that has left the phase, in r²SCAN+rVV10.", "r²SCAN+rVV10": 0.13}, {"member": "Hf0.5Zr0.5O2", "note": "It narrowly fails our marks, and is counted as having left its phase, though it may only be a distorted form of that."}]}]}